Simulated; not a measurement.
{"material": "amorphous SiO₂/largely crystalline HfO₂ with an oxide layer of 50% Eu and 50% Lu, at 10.9×10¹⁴ cations/cm²", "family": "thinner and thicker dipole layers between amorphous silica and largely crystalline hafnia", "design": {"dopant": "Eu", "codopant": "Lu", "share": 50, "cations": 12}, "added_cations_1e14_per_cm2": {"Eu": 5.44, "Lu": 5.44}, "method": "Learned potentials made this structure. NEP89 quenched the two films, and PET-MAD relaxed them, and then, with every mass set to 25 u, melted the middle of the stack at 5000 K, held it at 3200 K for 4.5 ps, cooled it to 1400 K in 9 ps and then to 100 K, and relaxed it. r²SCAN in VASP at 420 eV (PAW, Γ point, dipole correction) then relaxed it for up to 12 steps, towards 0.12 eV/Å. Atoms tagged 0 stayed where the potentials put them, and those tagged 2 moved as one body. A threshold shift is the vacuum step of a blank, which is the same stack with a layer of HfO₂, less this stack's. The learned potential is poor for open 4f shells, so it melted Y in place of Eu, and only the DFT relaxation tells the two apart. There Eu is trivalent, with its 4f electrons held in the core, so their levels are left out of the gap. Our DFT code has no PAW file of Eu, Gd or Yb with 4f in the core, so VASP calculated these cells. The undoped ones are our DFT code's. The blank's layer has as many cations as this one. What HSE06 adds to the blank is taken from a blank with eight. No cell was tested for whether bonds still join the silica to the hafnia.", "check_against_measurements": "At this dose the method failed its check. With La, Al and Y, mean shifts from the blank were 0.37 V off, where predicting no shift gives 0.29, though the three came out in the measured order. From the stack with no layer, which wasn't the check's zero, they were 0.20 V off. The measured values were interpolated or scaled from other doses, and the other elements and quantities are unchecked at this one. No measured shift was compared for Eu. No measured shift was compared for Lu.", "limits": "There is no silicon channel, gate metal or fixed charge, and the layer was put at the interface by hand. The potentials have no explicit long-range electrostatics. PET-MAD's energies favour large dipoles more than r²SCAN's do, so it probably exaggerates differences between layers. The slab's free faces can set its gap. The melt's height is fixed by an assumed volume for each oxide, which the added thickness mostly repeats.", "note": "This is one small glass. Its step scatters from glass to glass by 0.6 to 1.2 V, depending on the layer, so only the mean of many is a prediction. A state's shares are of its weight inside VASP's PAW spheres, and another division would give other shares.", "zero_of_the_shifts": "The blank only adds HfO₂ to HfO₂, which should shift nothing, yet its vacuum step lies 0.41 ± 0.05 V from that of the stack with no layer, for an unknown cause. So the zero of these shifts is unsure by about that much, and those from the blank were mostly more negative than the measured ones.", "threshold_shift_of_all_cells_V": {"mean": -0.545, "standard_error": 0.083, "cells": 128, "mean_from_the_stack_with_no_layer": -0.135}, "r2SCAN": {"vacuum_step_hafnia_less_silica_eV": -1.342, "slab_gap_eV": 4.378, "highest_filled_state_shares": {"Si": 0.0, "O": 0.95, "Hf": 0.05, "Lu": 0.0, "Eu": 0.0}, "lowest_empty_state_shares": {"Si": 0.01, "O": 0.2, "Hf": 0.28, "Lu": 0.08, "Eu": 0.43}, "threshold_shift_V": -0.161, "largest_force_left_eV_per_angstrom": 0.37, "dopants": {"Eu": {"effective_coordination_number": 5.8, "oxygen_bond_angstrom": 2.334, "share_of_its_oxygens_on_Si": 0.45, "share_of_its_oxygens_on_Hf": 0.45}, "Lu": {"effective_coordination_number": 5.23, "oxygen_bond_angstrom": 2.183, "share_of_its_oxygens_on_Si": 0.54, "share_of_its_oxygens_on_Hf": 0.35}}, "Si_O_Si_bridges": 39, "oxygens_on_one_Si": 17, "O_O_bonds": 0}, "structure_from_the_learned_potentials": {"cell_angstrom": [10.5, 10.5, 30.0], "elements": "Si O O Si O O Si O O O O O O O O O O O Si Si O Si O O O O Si Si O O Si O O Si Si O Si O Si Si O O O O Si Si O O O O O O O Si Si O O O Si Si Si O O Si O O O Si O O O Si O O O O Hf O O O O Hf O O O O Hf O O O O O O Hf O Hf O O Hf O O O O Hf Hf Hf Hf Hf O Hf Hf Hf Hf O Hf Hf Hf O Hf O O O O Hf O Hf O O O O O O O O O O Hf O O Hf O Hf O O O O O O O Lu Eu Eu Lu O O O O Lu O O O Lu O O O Eu Eu O Eu Lu O Eu O Lu", "tags": "001001101000110110010000100110111011001001111000011011011100100101110101111211211112112222121222212212221121211121221122111221112212122211222112111111111111111111111111111111", "positions_angstrom": [[9.808, 4.388, 5.9], [6.827, 3.411, 7.694], [1.078, 5.294, 12.244], [0.954, 9.727, 6.347], [6.502, 7.398, 5.351], [5.76, 5.198, 9.774], [2.954, 4.419, 8.983], [2.878, 5.903, 8.256], [8.378, 7.514, 9.703], [0.759, 0.532, 5.362], [5.803, 4.938, 5.903], [9.678, 7.114, 7.355], [1.766, 2.956, 12.882], [2.862, 0.191, 16.608], [9.866, 4.404, 7.515], [4.021, 8.145, 9.637], [9.255, 1.656, 11.974], [4.779, 7.23, 7.188], [6.358, 0.833, 6.335], [8.268, 7.199, 11.285], [8.28, 4.0, 5.506], [10.03, 7.358, 5.792], [0.396, 3.266, 5.407], [7.738, 0.859, 7.234], [6.003, 2.555, 10.053], [0.888, 8.255, 5.666], [6.811, 3.658, 6.097], [0.602, 6.404, 11.114], [2.922, 9.867, 11.473], [4.859, 0.7, 7.052], [0.072, 4.191, 8.938], [4.369, 7.703, 12.172], [5.998, 0.969, 12.117], [3.263, 0.778, 7.486], [5.836, 3.782, 8.989], [2.96, 4.48, 10.639], [3.914, 7.117, 8.532], [10.159, 9.804, 7.369], [5.251, 2.228, 11.46], [6.037, 6.415, 6.547], [4.265, 3.652, 8.513], [5.58, 3.463, 12.496], [3.656, 1.873, 11.311], [1.584, 3.701, 8.61], [2.36, 4.245, 12.131], [0.844, 1.93, 6.212], [7.196, 6.24, 7.705], [6.655, 10.052, 5.354], [10.175, 5.834, 5.225], [1.088, 1.164, 10.66], [0.202, 5.62, 9.761], [2.39, 1.992, 6.775], [1.831, 7.433, 10.974], [2.652, 0.749, 10.633], [7.415, 8.677, 5.749], [9.831, 7.119, 11.82], [9.909, 3.132, 9.934], [3.159, 0.747, 9.095], [9.21, 0.554, 7.881], [8.287, 7.394, 8.124], [8.474, 10.395, 15.327], [6.299, 2.237, 5.491], [8.869, 8.301, 5.104], [2.862, 8.296, 11.944], [10.222, 1.77, 7.412], [1.61, 0.545, 13.93], [7.51, 8.303, 12.132], [9.992, 1.611, 10.575], [7.6, 8.695, 7.391], [9.218, 0.613, 9.5], [2.43, 9.941, 7.015], [2.139, 2.005, 14.197], [8.734, 3.174, 20.475], [7.313, 6.833, 16.096], [4.391, 5.016, 19.451], [6.316, 9.085, 24.884], [7.486, 2.126, 17.042], [10.008, 7.964, 20.537], [2.818, 9.088, 24.886], [1.599, 10.446, 18.904], [2.344, 7.973, 16.816], [6.913, 6.12, 17.841], [7.576, 10.384, 13.984], [4.562, 6.682, 22.882], [5.038, 6.657, 17.628], [2.927, 7.58, 19.617], [4.561, 2.684, 24.458], [9.814, 6.646, 24.843], [1.064, 9.407, 23.073], [2.814, 3.833, 24.896], [3.563, 3.634, 17.252], [6.312, 1.392, 24.829], [4.696, 9.853, 19.488], [2.815, 0.022, 23.353], [1.057, 1.437, 22.873], [6.316, 0.023, 23.356], [4.56, 1.432, 22.873], [8.502, 5.722, 19.059], [9.816, 0.026, 23.359], [9.816, 9.09, 24.891], [9.905, 5.471, 21.186], [4.565, 9.405, 23.067], [8.065, 1.436, 22.877], [4.566, 7.938, 24.463], [1.035, 0.953, 20.554], [7.914, 1.461, 20.738], [1.062, 2.684, 24.463], [4.978, 3.24, 18.729], [6.309, 3.833, 24.886], [1.036, 6.701, 20.656], [8.305, 6.91, 20.68], [9.888, 4.163, 19.298], [8.067, 7.939, 24.464], [6.362, 6.09, 21.109], [6.313, 5.273, 23.362], [2.813, 5.274, 23.369], [4.406, 6.5, 20.716], [9.238, 3.413, 17.48], [1.065, 7.941, 24.468], [9.812, 1.394, 24.834], [3.505, 5.839, 15.566], [2.763, 0.198, 21.316], [6.427, 0.057, 21.258], [9.814, 5.276, 23.37], [8.068, 6.685, 22.881], [3.122, 9.246, 18.179], [9.732, 0.404, 21.151], [3.498, 2.012, 19.456], [8.065, 4.159, 23.076], [8.068, 9.407, 23.071], [2.747, 5.625, 21.351], [2.815, 6.646, 24.839], [7.183, 7.988, 19.105], [2.81, 1.391, 24.824], [1.064, 4.16, 23.081], [6.318, 6.643, 24.834], [6.471, 9.784, 18.432], [7.855, 0.848, 18.807], [4.56, 4.156, 23.071], [8.063, 2.687, 24.463], [9.812, 3.836, 24.895], [4.603, 0.932, 20.778], [0.998, 5.514, 19.007], [1.06, 6.687, 22.885], [5.018, 9.218, 17.123], [6.308, 2.314, 15.341], [5.613, 1.442, 17.712], [2.102, 8.117, 13.458], [0.768, 2.571, 19.408], [1.876, 6.159, 14.287], [7.667, 2.065, 13.352], [4.81, 4.014, 14.832], [5.9, 9.452, 12.66], [3.729, 2.075, 14.53], [9.747, 9.442, 15.428], [3.427, 4.939, 13.12], [5.923, 5.888, 14.079], [4.934, 0.517, 15.721], [8.894, 1.529, 15.511], [10.489, 5.673, 15.06], [4.941, 9.28, 14.48], [5.113, 7.432, 15.562], [7.615, 5.822, 11.832], [7.342, 10.335, 16.544], [1.38, 2.684, 15.508], [2.121, 1.995, 17.648], [8.197, 6.081, 14.115], [8.372, 3.999, 14.246], [1.398, 9.432, 15.224], [9.995, 3.661, 15.51], [5.972, 2.446, 20.364], [2.969, 5.842, 17.745], [6.576, 4.038, 17.604], [5.426, 5.681, 11.9]]}, "structure_after_r2SCAN": {"cell_angstrom": [10.5, 10.5, 30.0], "elements": "Si O O Si O O Si O O O O O O O O O O O Si Si O Si O O O O Si Si O O Si O O Si Si O Si O Si Si O O O O Si Si O O O O O O O Si Si O O O Si Si Si O O Si O O O Si O O O Si O O O O Hf O O O O Hf O O O O Hf O O O O O O Hf O Hf O O Hf O O O O Hf Hf Hf Hf Hf O Hf Hf Hf Hf O Hf Hf Hf O Hf O O O O Hf O Hf O O O O O O O O O O Hf O O Hf O Hf O O O O O O O Lu Eu Eu Lu O O O O Lu O O O Lu O O O Eu Eu O Eu Lu O Eu O Lu", "tags": "001001101000110110010000100110111011001001111000011011011100100101110101111211211112112222121222212212221121211121221122111221112212122211222112111111111111111111111111111111", "positions_angstrom": [[9.808, 4.388, 5.9], [6.827, 3.411, 7.694], [1.128, 5.345, 12.221], [0.954, 9.727, 6.347], [6.502, 7.398, 5.351], [5.728, 5.226, 9.755], [2.956, 4.42, 8.966], [2.878, 5.903, 8.256], [8.366, 7.56, 9.698], [0.759, 0.532, 5.362], [5.803, 4.938, 5.903], [9.678, 7.114, 7.355], [1.799, 2.997, 12.81], [2.963, 0.289, 16.54], [9.866, 4.404, 7.515], [3.98, 8.186, 9.604], [9.331, 1.641, 11.969], [4.779, 7.23, 7.188], [6.358, 0.833, 6.335], [8.276, 7.142, 11.252], [8.28, 4.0, 5.506], [10.03, 7.358, 5.792], [0.396, 3.266, 5.407], [7.738, 0.859, 7.234], [6.017, 2.57, 10.029], [0.888, 8.255, 5.666], [6.811, 3.658, 6.097], [0.62, 6.426, 11.082], [2.953, 9.888, 11.426], [4.859, 0.7, 7.052], [0.076, 4.192, 8.934], [4.42, 7.712, 12.09], [5.981, 0.958, 12.054], [3.263, 0.778, 7.486], [5.834, 3.802, 8.979], [2.986, 4.524, 10.607], [3.914, 7.117, 8.532], [10.159, 9.804, 7.369], [5.248, 2.239, 11.424], [6.037, 6.415, 6.547], [4.265, 3.652, 8.513], [5.611, 3.484, 12.443], [3.654, 1.917, 11.273], [1.586, 3.695, 8.609], [2.402, 4.288, 12.09], [0.844, 1.93, 6.212], [7.196, 6.24, 7.705], [6.655, 10.052, 5.354], [10.175, 5.834, 5.225], [1.111, 1.171, 10.598], [0.198, 5.625, 9.747], [2.39, 1.992, 6.775], [1.827, 7.472, 10.892], [2.671, 0.77, 10.607], [7.415, 8.677, 5.749], [9.834, 7.102, 11.802], [9.911, 3.127, 9.92], [3.202, 0.754, 9.084], [9.21, 0.554, 7.881], [8.287, 7.394, 8.124], [8.511, 10.441, 15.226], [6.299, 2.237, 5.491], [8.869, 8.301, 5.104], [2.915, 8.305, 11.838], [10.222, 1.77, 7.412], [1.626, 0.607, 13.821], [7.514, 8.167, 12.21], [10.022, 1.605, 10.551], [7.6, 8.695, 7.391], [9.218, 0.604, 9.499], [2.43, 9.941, 7.015], [2.197, 2.049, 14.11], [8.759, 3.3, 20.379], [7.369, 6.942, 16.051], [4.478, 5.081, 19.358], [6.397, 9.216, 24.747], [7.574, 2.185, 16.963], [10.081, 8.039, 20.396], [2.899, 9.219, 24.749], [1.667, 10.55, 18.815], [2.406, 8.08, 16.779], [6.972, 6.216, 17.774], [7.585, 10.412, 13.896], [4.643, 6.813, 22.744], [5.111, 6.753, 17.558], [3.007, 7.679, 19.521], [4.642, 2.816, 24.321], [9.895, 6.777, 24.706], [1.145, 9.538, 22.936], [2.895, 3.964, 24.758], [3.702, 3.717, 17.091], [6.393, 1.523, 24.692], [4.766, 9.955, 19.394], [2.896, 0.153, 23.215], [1.138, 1.568, 22.736], [6.397, 0.154, 23.219], [4.641, 1.563, 22.735], [8.565, 5.798, 18.953], [9.897, 0.157, 23.222], [9.897, 9.221, 24.753], [9.984, 5.572, 21.073], [4.646, 9.536, 22.93], [8.146, 1.567, 22.739], [4.647, 8.07, 24.325], [1.112, 1.041, 20.464], [7.996, 1.566, 20.606], [1.143, 2.815, 24.326], [5.071, 3.323, 18.613], [6.39, 3.964, 24.748], [1.107, 6.793, 20.548], [8.38, 7.009, 20.557], [9.94, 4.245, 19.208], [8.148, 8.07, 24.326], [6.438, 6.184, 20.996], [6.394, 5.404, 23.224], [2.894, 5.405, 23.231], [4.486, 6.588, 20.586], [9.356, 3.459, 17.387], [1.146, 8.072, 24.33], [9.893, 1.525, 24.696], [3.588, 6.0, 15.475], [2.855, 0.327, 21.2], [6.509, 0.18, 21.135], [9.895, 5.407, 23.232], [8.149, 6.816, 22.743], [3.205, 9.366, 18.09], [9.804, 0.519, 21.044], [3.592, 2.132, 19.336], [8.146, 4.29, 22.938], [8.15, 9.538, 22.933], [2.824, 5.73, 21.222], [2.896, 6.776, 24.702], [7.237, 8.07, 19.015], [2.891, 1.522, 24.686], [1.145, 4.291, 22.944], [6.399, 6.774, 24.696], [6.538, 9.872, 18.331], [7.948, 0.923, 18.7], [4.641, 4.287, 22.933], [8.144, 2.818, 24.325], [9.893, 3.966, 24.758], [4.684, 1.043, 20.651], [1.031, 5.603, 18.91], [1.141, 6.818, 22.748], [5.087, 9.304, 17.036], [6.37, 2.318, 15.296], [5.704, 1.501, 17.634], [2.151, 8.114, 13.355], [0.833, 2.688, 19.401], [1.967, 6.188, 14.21], [7.676, 2.163, 13.26], [4.891, 4.07, 14.887], [5.966, 9.459, 12.63], [3.784, 2.098, 14.453], [9.776, 9.477, 15.303], [3.475, 4.971, 13.084], [5.974, 5.99, 14.02], [5.003, 0.569, 15.637], [8.946, 1.571, 15.416], [10.612, 5.715, 15.033], [4.959, 9.34, 14.407], [5.186, 7.523, 15.504], [7.643, 5.735, 11.719], [7.41, 10.381, 16.462], [1.428, 2.768, 15.391], [2.128, 2.116, 17.552], [8.292, 6.235, 14.061], [8.399, 4.099, 14.226], [1.471, 9.467, 15.13], [10.048, 3.718, 15.403], [6.071, 2.535, 20.222], [2.987, 5.941, 17.649], [6.66, 4.118, 17.479], [5.47, 5.705, 11.898]]}, "run_times": ["melt and quench of 2 cells with the learned potential PET-MAD, 64 runs (174 atoms): 2,977 to 5,186 s each on 4 vCPUs (AMD EPYC, Intel Xeon).", "r²SCAN relaxation in VASP, 128 runs (174 atoms): 2,202 to 7,858 s each on 16 vCPUs (AMD EPYC, Intel Xeon).", "HSE06 single point in VASP, 4 runs (174 atoms): 1,638 to 2,605 s each on 16 vCPUs (AMD EPYC, Intel Xeon)."]}